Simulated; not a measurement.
{"formula": "Rb3CrH6", "space_group": "Fm-3m", "property": "orbital make-up of the electronic states", "method": {"name": "r²SCAN, with Löwdin's projections of the states", "program": "our DFT code", "known_error": "In our tests on 61 crystals, our DFT code and VASP agreed within 0.05 eV on a centre and 1 point on a share nine times in ten, but another choice of orbitals often changes a share by 10 to 60% of itself, and typically moves a centre by 0.1 eV, or by 0.3 for an early metal's d and 0.7 for a metal's p."}, "notes": ["Our DFT code projects the states on free atoms' orbitals, made orthogonal by Löwdin's method, and our own script averages over energy, so counts and shares are approximate.", "A shell's centre is the mean energy of the middle 80% of its filled states, over all its element's atoms, and its marks are the means around their 10% and 90% points. Its count includes its share of the bonds, so a formally empty shell has one too.", "Energies are from the valence-band top, and states are counted down to −12 eV, or −17 for Rb 4p and Cr 3d. A shell may have gaps between its marks, so its centre is a mean and needn't be a level. Weight in a distant band can pull a mark far out, and the centre too.", "The shares of the highest filled and the lowest empty state are means over any states that are degenerate with them. Those within 0.3 eV can differ, since a flatter band nearby can outweigh that state.", "These states are calculated without spin–orbit coupling, which would split Rb 4p.", "The remaining notes are on the crystal's structure and ground state.", "r²SCAN can choose the wrong magnetic order, or give one to a crystal that really has none."], "caution": "Some of these results are doubtful; see the notes after them.", "structure": {"cell": {"a": 8.828}, "sites": [["Rb", "4a", 0, 0, 0], ["Rb", "8c", 0.25, 0.25, 0.25], ["Cr", "4b", 0.5, 0.5, 0.5], ["H", "24e", 0.3026, 0, 0]], "relaxed_in": "r²SCAN", "starting_structure": "a calculated one from the Alexandria database"}, "values": {"filled_shells": {"Rb 4p": {"electrons_per_atom": 6.0, "centre_eV": -10.73, "lower_mark_eV": -11.1, "upper_mark_eV": -10.5}, "Cr 3d": {"electrons_per_atom": 4.8, "centre_eV": -0.6, "lower_mark_eV": -1.9, "upper_mark_eV": 0.0}, "H 1s": {"electrons_per_atom": 1.4, "centre_eV": -1.59, "lower_mark_eV": -3.6, "upper_mark_eV": -1.1}}, "shares_within_0.3_eV_of_the_valence_band_top_percent": {"Cr 3d": 99, "the rest": 1}, "shares_within_0.3_eV_of_the_conduction_band_bottom_percent": {"Cr 3d": 57, "H 1s": 2, "the rest": 41}, "shares_of_the_highest_filled_state_percent": {"Cr 3d": 99, "the rest": 1}, "shares_of_the_lowest_empty_state_percent": {"Cr 3d": 48, "the rest": 52}}, "ground_state": {"method": "r²SCAN", "program": "our DFT code", "energy_above_hull_meV_per_atom": 0, "magnetic_order": "antiferromagnetic"}, "notes_on_the_results": {"notes": ["The highest energy at which Rb 4p holds most of the states is −10.46 eV, and the next band begins 6.00 eV above that.", "The rest of the states lies in shells that aren't named, such as most elements' outer s, or in no orbital, as between the atoms. At the conduction-band bottom it is so large that the named shells are a poor description. Most metals' empty p shells aren't projected on, so their neighbours' counts and shares take in part of that weight.", "The remaining notes are on the crystal's structure and ground state.", "Without a U, the gap in r²SCAN of a compound with moments on an open d shell can be several times too narrow."]}, "run_times": {"this_property": ["Our DFT code, r²SCAN single point with density of states (20 atoms, 5×5×5 k-mesh, 11×11×11 k-mesh for the density of states, spin-polarised): 51 s on 16 vCPUs (Intel Xeon)."]}}